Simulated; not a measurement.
{"material": "OsO₂ on Si(111)", "family": "metallic compounds on silicon and germanium", "design": {"semiconductor": "Si", "face": "(111)", "contact": "OsO2"}, "name": "OsO₂ on Si(111)", "semiconductor": "Si", "semiconductor_face": "(111)", "contact": "OsO2", "contact_structure": "relaxed from COD 9007542", "contact_space_group": "P4_2/mnm", "spin": "none, so any magnetic order is left out", "terminating_element": null, "segregated_element": null, "method": "Periodic cells of alternating semiconductor and contact, each with two interfaces and its own orientation of the contact, which takes the strain. The learned potential PET-MAD chose each cell's endings and arrangement. Our DFT code then relaxed all but the semiconductor's middle in r²SCAN (PAW, 480 eV). A barrier joins r²SCAN's Fermi level to the bulk's HSE06 band edges through the electrostatic potential in that middle, with spin–orbit coupling in the valence edge. It and the interface energy are means of the cell's two interfaces. The interface energy is against the bulk semiconductor and the strained contact, whose strain energy is the learned potential's, at the chemical potentials given, which are in the middle of any range that is left free, and against the pure element for any added atoms. That with no reservoir has each cell at the potentials that favour it least, of those that the two crystals allow. A relaxation has settled once its forces are under 0.12 eV/Å and the next step promises under 0.03 eV, or once they are under 0.35 eV/Å and two steps have gained under 0.03 eV.", "check_against_measurements": {"summary": "This method failed its comparison with measurements on such contacts. Against published barriers of 12 compound contacts on Si and Ge, half of them sputtered nitrides and most with one reading, it was 0.30 eV off (root mean square). The difference between two contacts was 0.36 eV off, which is worse than the 0.26 eV of predicting none, and had the right sign in only 7 of 18 pairs that differ by 0.2 eV or more. Three of the nitrides, including the worst miss, had an amorphous layer at the interface, which the calculation lacks, but it fails without them too. SiGe and interface energies are unchecked. So these values are this method's, and aren't known to be a real contact's.", "properties": {}}, "notes": ["every interface is clean and at 0 K; the search lets the outer 3 to 4 Å of each crystal mix, which for a reactive metal can take up most or all of the contact, as that may be only 11 Å thick", "the search is short and can miss the lowest arrangement, and the barriers have no image lowering or band bending", "the k-mesh is shifted to leave out the zone's centre, so states at a band's very edge aren't sampled; a negative barrier means that the Fermi level lies in the band, and its size is rough", "VASP supplied the band edges' small steps from the k-mesh to the true extrema, and the spin–orbit shift"], "caution": "Some of these results are doubtful; see the notes after them.", "electron_barrier_eV": 0.55, "hole_barrier_eV": 0.57, "hse06_band_gap_eV": 1.12, "interface_energy_J_per_m2": -4.63, "interface_energy_with_no_reservoir_J_per_m2": -3.23, "values_are": "means over the cells", "cells_without_a_result": 0, "barrier_standard_error_eV": 0.14, "barrier_standard_error_is": "from the 0.14 eV by which such a contact's cells usually scatter", "chemical_potentials_against_the_elements_eV": {"Si": 0.0, "Os": -1.57, "O": -0.79}, "cells": [{"contact_face": "(111)", "contact_strains_percent": [5.5, -0.1], "area_angstrom2": 89.7, "formula": "O72Os26Si109", "electron_barrier_eV": 0.55, "hole_barrier_eV": 0.57, "interface_energy_J_per_m2": -4.63, "k_mesh": [4, 2, 1], "largest_force_eV_per_angstrom": 0.248, "relaxation_settled": true, "thickest_mixed_layer_angstrom": 3.2, "contact_atoms": 98, "contact_atoms_over_3.6_angstrom_from_the_semiconductors": 31, "structure_from_the_learned_potential": {"lattice_angstrom": [[0.0, 6.662, 0.0], [-13.463, -3.331, 0.0], [4.43, 0.397, 35.548]], "species": ["O", "O", "O", "O", "Os", "O", "Os", "O", "O", "O", "O", "O", "Os", "O", "O", "Si", "Os", "Si", "Si", "Os", "Si", "O", "O", "O", "Si", "O", "O", "Si", "O", "O", "O", "Si", "Si", "O", "O", "Si", "Si", "Si", "O", "Si", "Si", "Si", "Si", "Si", "Si", "Si", "Si", "Si", "Si", "Si", "Si", "Si", "Si", "Si", "Si", "Si", "Si", "Si", "Si", "Si", "Si", "Si", "Si", "Si", "Si", "Si", "Si", "Si", "Si", "Si", "Si", "Si", "Si", "Si", "Si", "Si", "Si", "Si", "Si", "Si", "Si", "Si", "Si", "Si", "Si", "Si", "Si", "Si", "Si", "Si", "Si", "Si", "Si", "Si", "Si", "Si", "Si", "Si", "Si", "Si", "Si", "Si", "Si", "Si", "Si", "Si", "Si", "Si", "Si", "Si", "Si", "Si", "Si", "Si", "Si", "Si", "Si", "Si", "Si", "Si", "Si", "Si", "Si", "Si", "Si", "Si", "Si", "Si", "Si", "O", "Si", "Si", "Si", "O", "Si", "Si", "Si", "O", "Os", "O", "O", "O", "O", "O", "Si", "O", "O", "O", "O", "O", "Si", "Os", "Os", "O", "O", "O", "O", "Os", "Os", "Os", "O", "O", "O", "O", "O", "O", "O", "O", "Os", "Os", "Os", "O", "O", "O", "O", "O", "O", "Os", "Os", "Os", "O", "O", "O", "O", "O", "O", "Os", "Os", "Os", "O", "O", "O", "O", "O", "O", "Os", "Os", "Os", "O", "O", "O", "O", "O", "O", "Os", "Os", "Os"], "cartesian_positions_angstrom": [[-3.785, 4.11, -14.19], [-12.793, -2.833, -14.287], [-8.185, 0.186, -14.095], [-10.402, -1.802, -13.582], [-10.178, 0.146, -13.694], [-1.448, 2.558, -13.793], [-1.218, 0.578, -13.829], [-5.72, -0.784, -13.643], [-9.854, 2.196, -13.438], [-7.578, 4.192, -13.532], [-0.934, 5.132, -13.571], [-5.331, 1.806, -13.42], [-5.526, 3.832, -13.392], [-3.205, 0.528, -13.506], [-12.339, 0.487, -13.509], [-7.293, -0.83, -13.16], [-2.746, 3.569, -12.56], [-3.945, 1.667, -12.477], [-12.982, 1.697, -12.526], [-12.246, -2.741, -12.456], [-10.173, 1.866, -11.818], [-9.309, 0.472, -11.568], [-4.432, 0.87, -11.164], [-11.642, 1.072, -11.213], [-5.286, 4.288, -11.109], [-3.709, 4.97, -11.059], [-0.539, 4.945, -11.061], [-7.733, -0.595, -10.902], [-11.204, -1.844, -10.827], [-8.576, -2.03, -10.811], [-1.958, 0.371, -10.78], [-1.402, 3.425, -10.659], [-0.349, -0.004, -10.716], [-13.428, -0.764, -10.545], [-6.173, -1.158, -10.482], [-9.871, 3.766, -10.473], [-3.463, -0.158, -10.4], [-11.859, -0.353, -10.325], [-5.412, 3.159, -9.936], [-7.732, 0.03, -8.488], [-5.708, 3.287, -8.303], [-1.904, 3.36, -8.299], [-0.007, 6.671, -8.315], [-9.66, 3.366, -8.166], [-3.818, -0.032, -8.132], [-11.521, 0.006, -8.093], [-7.668, 4.49, -7.528], [-5.814, 1.07, -7.512], [-9.564, 1.117, -7.476], [-1.893, 1.142, -7.455], [-3.82, 4.407, -7.43], [-0.014, 4.474, -7.443], [-11.589, -2.232, -7.41], [-7.693, 4.442, -5.104], [-3.846, 4.442, -5.104], [-5.77, 1.11, -5.104], [0.0, 4.442, -5.104], [-1.923, 1.11, -5.104], [-9.616, 1.11, -5.104], [-11.539, -2.221, -5.104], [-5.77, -1.11, -4.318], [-1.923, 5.552, -4.318], [-3.846, 2.221, -4.318], [-11.539, 2.221, -4.318], [0.0, 2.221, -4.318], [-7.693, 2.221, -4.318], [-9.616, -1.11, -4.318], [-5.77, -1.11, -1.963], [-1.923, 5.552, -1.963], [-3.846, 2.221, -1.963], [-11.539, 2.221, -1.963], [0.0, 2.221, -1.963], [-7.693, 2.221, -1.963], [-9.616, -1.11, -1.963], [-3.846, 0.0, -1.178], [0.0, 6.662, -1.178], [-1.923, 3.331, -1.178], [-9.616, 3.331, -1.178], [-11.539, 0.0, -1.178], [-5.77, 3.331, -1.178], [-7.693, 0.0, -1.178], [-3.846, 0.0, 1.178], [0.0, 6.662, 1.178], [-1.923, 3.331, 1.178], [-9.616, 3.331, 1.178], [-11.539, 0.0, 1.178], [-5.77, 3.331, 1.178], [-7.693, 0.0, 1.178], [-1.923, 1.11, 1.963], [-11.539, -2.221, 1.963], [0.0, 4.442, 1.963], [-7.693, 4.442, 1.963], [-9.616, 1.11, 1.963], [-3.846, 4.442, 1.963], [-5.77, 1.11, 1.963], [-1.923, 1.11, 4.318], [-11.539, -2.221, 4.318], [0.0, 4.442, 4.318], [-7.693, 4.442, 4.318], [-9.616, 1.11, 4.318], [-3.846, 4.442, 4.318], [-5.77, 1.11, 4.318], [0.0, 2.221, 5.104], [-9.616, -1.11, 5.104], [-11.539, 2.221, 5.104], [-5.77, -1.11, 5.104], [-7.693, 2.221, 5.104], [-1.923, 5.552, 5.104], [-3.846, 2.221, 5.104], [-1.891, 5.571, 7.339], [-3.876, 2.232, 7.383], [-5.767, -1.159, 7.45], [-7.69, 2.257, 7.515], [-13.46, -1.044, 7.523], [-9.641, -1.118, 7.561], [-11.538, 2.166, 7.587], [-3.823, -0.008, 8.015], [-2.008, 3.387, 8.145], [-13.494, -3.282, 8.208], [-7.653, 0.014, 8.272], [-5.718, 3.304, 8.331], [-9.632, 3.321, 8.396], [-11.543, -0.066, 8.548], [-3.263, -0.478, 10.176], [-2.774, 3.862, 10.32], [-0.934, -0.135, 10.365], [-7.104, 0.336, 10.534], [-5.009, 3.119, 10.622], [-9.445, 3.369, 10.782], [-7.984, 4.071, 10.977], [-11.749, 0.108, 11.08], [-0.557, 4.3, 11.15], [-4.903, 0.83, 11.19], [-10.619, -2.381, 11.55], [-6.759, 3.914, 12.118], [-10.102, 1.539, 12.086], [-1.26, 0.707, 12.465], [-11.857, -0.74, 12.616], [-6.964, 0.604, 12.776], [-4.891, 0.706, 12.858], [-0.769, 4.178, 12.851], [-7.046, 2.583, 12.961], [-6.728, -1.409, 12.979], [-2.223, 1.872, 13.042], [-11.526, -2.475, 12.957], [-11.256, 2.392, 12.989], [-9.035, 0.732, 13.099], [-3.82, 4.121, 13.203], [-13.226, -2.716, 13.136], [-2.206, -0.506, 13.22], [-2.292, 4.503, 13.484], [-12.415, 0.83, 14.012], [-3.434, 0.798, 14.294], [-11.293, -2.338, 14.624], [-6.926, 0.743, 14.895], [-2.265, 4.18, 15.074], [-13.35, -0.511, 15.16], [-4.32, 4.116, 15.265], [-8.9, 0.808, 15.191], [-13.331, -2.49, 15.22], [-4.378, 2.248, 15.174], [-13.265, 2.18, 15.228], [-4.373, -0.672, 15.225], [-9.031, 2.671, 15.155], [-8.944, -1.057, 15.197], [-10.922, 0.768, 15.198], [-1.876, 0.811, 15.56], [-6.219, 4.099, 15.633], [-0.755, 4.16, 16.377], [-5.348, 0.787, 16.137], [-9.749, 4.153, 15.999], [-8.688, 0.843, 17.173], [0.096, 0.878, 17.193], [-4.354, 4.093, 17.261], [-10.797, 2.882, 17.16], [-1.828, 2.81, 17.459], [-6.293, -0.539, 17.391], [-10.691, 0.827, 17.165], [-1.927, 0.827, 17.525], [-6.359, 4.097, 17.495], [-10.732, -1.21, 17.191], [-1.833, 5.496, 17.477], [-6.287, 2.085, 17.39], [-12.654, 0.8, 17.516], [-3.926, 0.839, 17.471], [-8.352, 4.071, 17.364], [-2.797, 4.13, 18.574], [-7.262, 0.774, 18.515], [-11.773, -2.471, 18.39], [-10.8, 0.862, 19.167], [-1.745, 0.857, 19.481], [-6.2, 4.01, 19.493], [-12.796, 2.879, 19.466], [-3.754, 2.783, 19.658], [-8.334, -0.592, 19.442], [-12.797, 0.89, 19.465], [-3.768, 0.787, 19.451], [-8.218, 4.102, 19.342], [-12.733, -1.12, 19.545], [-3.882, 5.446, 19.557], [-8.269, 2.145, 19.498], [-1.28, 4.165, 19.757], [-5.79, 0.708, 19.855], [-10.232, -2.525, 19.683], [-4.802, 4.124, 20.838], [-9.358, 0.794, 20.564], [-0.267, 0.878, 20.666]]}, "structure_relaxed_in_r2scan": {"lattice_angstrom": [[0.0, 6.662, 0.0], [-13.463, -3.331, 0.0], [4.211, 0.315, 35.563]], "species": ["O", "O", "O", "O", "Os", "O", "Os", "O", "O", "O", "O", "O", "Os", "O", "O", "Si", "Os", "Si", "Si", "Os", "Si", "O", "O", "O", "Si", "O", "O", "Si", "O", "O", "O", "Si", "Si", "O", "O", "Si", "Si", "Si", "O", "Si", "Si", "Si", "Si", "Si", "Si", "Si", "Si", "Si", "Si", "Si", "Si", "Si", "Si", "Si", "Si", "Si", "Si", "Si", "Si", "Si", "Si", "Si", "Si", "Si", "Si", "Si", "Si", "Si", "Si", "Si", "Si", "Si", "Si", "Si", "Si", "Si", "Si", "Si", "Si", "Si", "Si", "Si", "Si", "Si", "Si", "Si", "Si", "Si", "Si", "Si", "Si", "Si", "Si", "Si", "Si", "Si", "Si", "Si", "Si", "Si", "Si", "Si", "Si", "Si", "Si", "Si", "Si", "Si", "Si", "Si", "Si", "Si", "Si", "Si", "Si", "Si", "Si", "Si", "Si", "Si", "Si", "Si", "Si", "Si", "Si", "Si", "Si", "Si", "Si", "O", "Si", "Si", "Si", "O", "Si", "Si", "Si", "O", "Os", "O", "O", "O", "O", "O", "Si", "O", "O", "O", "O", "O", "Si", "Os", "Os", "O", "O", "O", "O", "Os", "Os", "Os", "O", "O", "O", "O", "O", "O", "O", "O", "Os", "Os", "Os", "O", "O", "O", "O", "O", "O", "Os", "Os", "Os", "O", "O", "O", "O", "O", "O", "Os", "Os", "Os", "O", "O", "O", "O", "O", "O", "Os", "Os", "Os", "O", "O", "O", "O", "O", "O", "Os", "Os", "Os"], "cartesian_positions_angstrom": [[-3.727, 4.191, -14.216], [-12.703, -2.613, -14.342], [-8.115, 0.282, -14.096], [-10.116, -1.561, -13.7], [-10.12, 0.311, -13.757], [-1.412, 2.584, -13.849], [-1.132, 0.596, -13.815], [-5.672, -0.75, -13.67], [-9.956, 2.361, -13.504], [-7.496, 4.259, -13.506], [-0.93, 5.151, -13.591], [-5.308, 1.806, -13.427], [-5.451, 3.84, -13.426], [-3.121, 0.537, -13.525], [-12.332, 0.498, -13.523], [-7.23, -0.748, -13.146], [-2.719, 3.537, -12.585], [-3.91, 1.661, -12.481], [-13.018, 1.676, -12.505], [-12.479, -2.78, -12.364], [-10.324, 2.013, -11.865], [-9.419, 0.644, -11.72], [-4.422, 0.812, -11.207], [-11.708, 1.065, -11.224], [-5.206, 4.24, -11.138], [-3.648, 4.931, -10.98], [-0.592, 4.886, -11.021], [-7.613, -0.634, -10.84], [-11.158, -1.757, -10.9], [-8.552, -1.999, -10.822], [-1.969, 0.345, -10.654], [-1.425, 3.358, -10.65], [-0.381, -0.088, -10.61], [-13.418, -0.768, -10.517], [-6.093, -1.207, -10.458], [-9.887, 3.837, -10.484], [-3.486, -0.181, -10.356], [-11.852, -0.336, -10.317], [-5.419, 3.118, -9.946], [-7.726, 0.036, -8.461], [-5.712, 3.3, -8.317], [-1.921, 3.351, -8.291], [-0.011, 6.662, -8.248], [-9.661, 3.387, -8.18], [-3.854, -0.017, -8.101], [-11.515, 0.015, -8.083], [-7.667, 4.484, -7.532], [-5.826, 1.098, -7.497], [-9.567, 1.137, -7.486], [-1.912, 1.132, -7.444], [-3.834, 4.413, -7.431], [-0.022, 4.453, -7.439], [-11.581, -2.227, -7.406], [-7.693, 4.442, -5.104], [-3.846, 4.442, -5.104], [-5.77, 1.11, -5.104], [0.0, 4.442, -5.104], [-1.923, 1.11, -5.104], [-9.616, 1.11, -5.104], [-11.539, -2.221, -5.104], [-5.77, -1.11, -4.318], [-1.923, 5.552, -4.318], [-3.846, 2.221, -4.318], [-11.539, 2.221, -4.318], [0.0, 2.221, -4.318], [-7.693, 2.221, -4.318], [-9.616, -1.11, -4.318], [-5.77, -1.11, -1.963], [-1.923, 5.552, -1.963], [-3.846, 2.221, -1.963], [-11.539, 2.221, -1.963], [0.0, 2.221, -1.963], [-7.693, 2.221, -1.963], [-9.616, -1.11, -1.963], [-3.846, 0.0, -1.178], [0.0, 6.662, -1.178], [-1.923, 3.331, -1.178], [-9.616, 3.331, -1.178], [-11.539, 0.0, -1.178], [-5.77, 3.331, -1.178], [-7.693, 0.0, -1.178], [-3.846, 0.0, 1.178], [0.0, 6.662, 1.178], [-1.923, 3.331, 1.178], [-9.616, 3.331, 1.178], [-11.539, 0.0, 1.178], [-5.77, 3.331, 1.178], [-7.693, 0.0, 1.178], [-1.923, 1.11, 1.963], [-11.539, -2.221, 1.963], [0.0, 4.442, 1.963], [-7.693, 4.442, 1.963], [-9.616, 1.11, 1.963], [-3.846, 4.442, 1.963], [-5.77, 1.11, 1.963], [-1.923, 1.11, 4.318], [-11.539, -2.221, 4.318], [0.0, 4.442, 4.318], [-7.693, 4.442, 4.318], [-9.616, 1.11, 4.318], [-3.846, 4.442, 4.318], [-5.77, 1.11, 4.318], [0.0, 2.221, 5.104], [-9.616, -1.11, 5.104], [-11.539, 2.221, 5.104], [-5.77, -1.11, 5.104], [-7.693, 2.221, 5.104], [-1.923, 5.552, 5.104], [-3.846, 2.221, 5.104], [-1.887, 5.583, 7.335], [-3.874, 2.256, 7.385], [-5.772, -1.153, 7.456], [-7.673, 2.238, 7.517], [-13.464, -1.037, 7.511], [-9.637, -1.109, 7.554], [-11.523, 2.169, 7.572], [-3.824, 0.012, 7.991], [-2.002, 3.407, 8.161], [-13.473, -3.281, 8.171], [-7.652, 0.001, 8.298], [-5.718, 3.307, 8.344], [-9.615, 3.32, 8.361], [-11.552, -0.071, 8.526], [-3.175, -0.395, 10.138], [-2.835, 3.961, 10.324], [-0.861, -0.151, 10.328], [-6.966, 0.309, 10.53], [-5.026, 3.153, 10.646], [-9.438, 3.348, 10.744], [-7.981, 4.03, 10.985], [-11.776, 0.058, 11.069], [-0.586, 4.255, 11.115], [-4.828, 0.852, 11.154], [-10.605, -2.398, 11.516], [-6.779, 3.896, 12.147], [-10.138, 1.515, 12.039], [-1.276, 0.669, 12.42], [-11.894, -0.785, 12.587], [-7.002, 0.585, 12.787], [-4.941, 0.688, 12.823], [-0.767, 4.133, 12.813], [-7.052, 2.557, 12.999], [-6.838, -1.414, 13.022], [-2.237, 1.841, 12.978], [-11.538, -2.507, 12.917], [-11.266, 2.396, 12.934], [-9.072, 0.739, 13.071], [-3.864, 4.101, 13.2], [-13.244, -2.732, 13.101], [-2.212, -0.548, 13.176], [-2.31, 4.454, 13.419], [-12.415, 0.809, 13.949], [-3.455, 0.774, 14.278], [-11.303, -2.357, 14.579], [-6.957, 0.727, 14.937], [-2.252, 4.159, 15.024], [-13.35, -0.531, 15.112], [-4.293, 4.098, 15.271], [-8.926, 0.794, 15.184], [-13.337, -2.518, 15.163], [-4.374, 2.227, 15.192], [-13.263, 2.155, 15.172], [-4.377, -0.696, 15.232], [-9.053, 2.66, 15.154], [-8.991, -1.07, 15.203], [-10.944, 0.751, 15.144], [-1.856, 0.781, 15.543], [-6.21, 4.079, 15.64], [-0.752, 4.133, 16.339], [-5.374, 0.766, 16.151], [-9.778, 4.136, 15.971], [-8.719, 0.827, 17.15], [0.06, 0.856, 17.148], [-4.396, 4.071, 17.266], [-10.844, 2.878, 17.134], [-1.863, 2.831, 17.435], [-6.328, -0.563, 17.368], [-10.72, 0.807, 17.115], [-1.967, 0.797, 17.499], [-6.41, 4.085, 17.482], [-10.795, -1.249, 17.171], [-1.857, 5.415, 17.458], [-6.315, 2.082, 17.372], [-12.699, 0.776, 17.498], [-3.952, 0.798, 17.467], [-8.414, 4.046, 17.354], [-2.861, 4.098, 18.576], [-7.289, 0.767, 18.476], [-11.838, -2.498, 18.36], [-10.908, 0.855, 19.131], [-1.836, 0.825, 19.472], [-6.322, 4.033, 19.481], [-12.89, 2.878, 19.449], [-3.881, 2.779, 19.659], [-8.441, -0.519, 19.407], [-12.887, 0.861, 19.457], [-3.869, 0.759, 19.432], [-8.344, 4.093, 19.338], [-12.849, -1.183, 19.537], [-3.955, 5.401, 19.559], [-8.378, 2.06, 19.5], [-1.407, 4.124, 19.77], [-5.888, 0.712, 19.801], [-10.353, -2.562, 19.632], [-4.938, 4.136, 20.822], [-9.559, 0.753, 20.538], [-0.412, 0.827, 20.674]]}}], "notes_on_the_results": {"notes": ["in its cell the two crystals have mixed, so the interface isn't abrupt: the barrier there is that of the mixed layer found, and not of the contact's own crystal and face, and the interface energy includes the heat of that reaction, as far as this thin cell and short search let it go", "the search could add or remove atoms at the chemical potentials given, as if from a reservoir, and the interface energy includes what that gained; had the two crystals been their only source, with pure elements left over, the same cells would give −3.23 J/m², or less if those elements reacted in turn"]}, "run_times": ["structure search with the learned potential PET-MAD, 6 runs (160 to 270 atoms): 798 to 1,700 s each on 16 vCPUs (AMD EPYC).", "r²SCAN relaxation in our DFT code (207 atoms): 490 s on 16 vCPUs (AMD EPYC).", "r²SCAN single point in our DFT code (207 atoms): 432 s on 16 vCPUs (AMD EPYC)."]}